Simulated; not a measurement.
{"formula": "La8SiTe4S3", "space_group": "R-3m", "property": "orbital make-up of the electronic states", "method": {"name": "r²SCAN+rVV10, with Löwdin's projections of the states", "program": "our DFT code", "known_error": "In our tests on 61 crystals, our DFT code and VASP agreed within 0.05 eV on a centre and 1 point on a share nine times in ten, but another choice of orbitals often changes a share by 10 to 60% of itself, and typically moves a centre by 0.1 eV, or by 0.3 for an early metal's d and 0.7 for a metal's p."}, "notes": ["Our DFT code projects the states on free atoms' orbitals, made orthogonal by Löwdin's method, and our own script averages over energy, so counts and shares are approximate.", "A shell's centre is the mean energy of the middle 80% of its filled states, over all its element's atoms, and its marks are the means around their 10% and 90% points. Its count includes its share of the bonds, so a formally empty shell has one too.", "Energies are from the Fermi level, and states are counted down to −12 eV, or −17 for La 5d, Si 3p, Te 5s, Te 5p and S 3p. A shell may have gaps between its marks, so its centre is a mean and needn't be a level. Weight in a distant band can pull a mark far out, and the centre too.", "Densities of states are of both spins, and are converged to about 5%, except beside narrow peaks and in dips. Those at the Fermi level are averaged over about 0.1 eV, so beside a steep edge they take in its tail.", "The rest of the states lies in shells that aren't named, such as most elements' outer s, or in no orbital, as between the atoms. Most metals' empty p shells aren't projected on, so their neighbours' counts and shares take in part of that weight.", "The d shell of La is wide enough to take in part of the neighbours' states, so its weight in the filled states and at the Fermi level can be too high.", "The f shell of La is empty in the free atom, so its count is mixed in from other states, and its weight in the filled states and at the Fermi level depends much on the projection.", "These states are calculated without spin–orbit coupling, which would split Te 5p."], "values": {"filled_shells": {"La 5d": {"electrons_per_atom": 2.1, "centre_eV": null, "lower_mark_eV": null, "upper_mark_eV": -0.3}, "La 4f": {"electrons_per_atom": 0.2, "centre_eV": -2.22, "lower_mark_eV": -4.8, "upper_mark_eV": -0.2}, "Si 3p": {"electrons_per_atom": 2.9, "centre_eV": -1.6, "lower_mark_eV": -2.2, "upper_mark_eV": -1.2}, "Te 5s": {"electrons_per_atom": 1.6, "centre_eV": -11.87, "lower_mark_eV": -12.0, "upper_mark_eV": -11.8}, "Te 5p": {"electrons_per_atom": 4.4, "centre_eV": -3.56, "lower_mark_eV": -4.6, "upper_mark_eV": -2.7}, "S 3p": {"electrons_per_atom": 4.5, "centre_eV": -4.63, "lower_mark_eV": -5.1, "upper_mark_eV": -3.7}}, "states_at_the_fermi_level_per_eV_per_atom": 0.47, "mean_states_per_eV_per_atom_in_ranges_from_the_fermi_level": {"−1.5 to 0 eV": 0.31, "−0.3 to 0 eV": 0.42, "0 to 0.3 eV": 0.42, "0 to 1.5 eV": 0.99}, "shares_at_the_fermi_level_percent": {"La 5d": 73, "La 4f": 14, "Te 5p": 4, "Si 3p": 2, "S 3p": 2, "the rest": 5}, "states_at_the_fermi_level_per_eV_per_atom_of_its_element": {"La 5d": 0.68, "La 4f": 0.13, "Si 3p": 0.13, "Te 5s": 0.002, "Te 5p": 0.078, "S 3p": 0.039}}, "structure": {"cell": {"a": 8.665, "c": 22.175}, "sites": [["La", "6c", 0, 0, 0.2622], ["La", "18h", 0.1666, 0.8334, 0.5946], ["Si", "3a", 0, 0, 0], ["Te", "3b", 0, 0, 0.5], ["Te", "9d", 0.5, 0, 0.5], ["S", "9e", 0.5, 0, 0]], "relaxed_in": "r²SCAN+rVV10", "starting_structure": "a calculated one from the Alexandria database"}, "ground_state": {"method": "r²SCAN+rVV10", "program": "our DFT code", "energy_above_hull_meV_per_atom": 13, "magnetic_order": "none"}, "notes_on_the_results": {"notes": ["Part of La 5d lies far down, among the s bands, which pull its lower mark down to −8.2 eV, and can pull its centre too, which comes out at −2.91 eV, so neither is given as a value.", "Within 1.5 eV of the Fermi level the density of states, per eV and atom and averaged over about 0.1 eV, is highest (3.67) at the upper end of that range. Within 1.5 eV of the Fermi level it is lowest (0.077) at −1.20 eV."]}, "run_times": {"this_property": ["Our DFT code, r²SCAN+rVV10 single point with density of states (16 atoms, 5×5×5 k-mesh, 10×10×10 k-mesh for the density of states): 48 s on 16 vCPUs (AMD EPYC)."]}}